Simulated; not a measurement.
{"formula": "TlCeSn2Br8", "space_group": "P2/m", "property": "effective masses", "method": {"name": "r²SCAN+U without spin–orbit coupling or phonons, as the bare bands' conductivity masses, averaged over each edge's carriers at 300 K", "program": "The DFT code and BoltzTraP2 26.3.1"}, "notes": ["A carrier's mass is the harmonic mean over directions.", "The distance to the next band is the least at one k-point, among the states within 0.1 eV of the edge.", "A density-of-states mass is that of one band with both spins which would hold as many carriers.", "Spin–orbit coupling on its heavy atoms can change the masses markedly.", "The moments are held in their order, which a real crystal may have lost at 300 K. Another order, even of nearly the same energy, can halve or double a heavy mass.", "Values are capped at 50 mₑ. A heavier mass is only rough, and the interpolation's noise can make it far too light.", "These masses can depend strongly on the U, and with the same U two codes differed by a quarter in one of our tests. Real carriers in such a crystal may hop as small polarons, which are left out.", "Coordinates of k are in the reciprocal axes of the conventional cell.", "The remaining notes are on the crystal's structure and ground state.", "In our tests on UO₂, CeO₂ and CeF₃, the gap in r²SCAN+U was about 1 to 3 eV too narrow (against the measured gaps in Chen and Kaltsoyannis, J. Phys. Chem. C 126, 11426, 2022; Lukens et al., Chemical Science, 2023; and Itoh et al., Journal of Luminescence, 2009).", "r²SCAN+U can choose the wrong magnetic order, or give one to a crystal that really has none."], "caution": "Some of these results are doubtful; see the notes after them.", "values": {"electron_mass_mₑ": 17, "electron_masses_by_direction_mₑ": {"along [101]": 6.9, "at 4° from [10−1]": 45, "along b": "over 50"}, "electron_density_of_states_mass_mₑ": 9.3, "effective_density_of_conduction_states_at_300_K_per_cm3": 7.1e+20, "conduction_bottom_at": "zone-boundary point k = (0.5, 0.5, −0.5)", "distance_to_the_next_conduction_band_of_its_spin_eV": 0.0, "distance_to_the_conduction_bottom_of_the_other_spin_eV": 0.48, "hole_mass_mₑ": "over 50", "hole_masses_by_direction_mₑ": {"at 4° from [101]": "over 50", "along b": "over 50", "at 7° from [10−1]": "over 50"}, "hole_density_of_states_mass_mₑ": 19, "effective_density_of_valence_states_at_300_K_per_cm3": 2.1e+21, "valence_top_at": "zone-boundary point k = (0, 0.5, 0.5)", "distance_to_the_next_valence_band_of_its_spin_eV": 0.14, "distance_to_the_valence_top_of_the_other_spin_eV": 0.14}, "structure": {"cell": {"a": 6.883, "b": 9.083, "c": 7.229, "beta": 90.95}, "sites": [["Tl", "1a", 0, 0, 0], ["Ce", "1b", 0, 0.5, 0], ["Sn", "2l", 0.5, 0.2443, 0.5], ["Br", "2m", 0.2708, 0, 0.6299], ["Br", "2n", 0.2412, 0.5, 0.6675], ["Br", "4o", 0.2546, 0.2727, 0.1574]], "relaxed_in": "r²SCAN+U (U = 1 eV on Ce)", "starting_structure": "a calculated one from the Alexandria database"}, "ground_state": {"method": "r²SCAN+U", "program": "dft", "energy_above_hull_meV_per_atom": 56, "magnetic_order": "ferromagnetic", "kind_of_order_is_decided_in_this_method": false}, "notes_on_the_results": {"notes": ["Electrons, whose edge lies at the zone-boundary point k = (0.5, 0.5, −0.5): 6.91 mₑ along [101], 44.7 at 4° from [10−1] and 200 along b, with a harmonic mean of 17.4. Their density-of-states mass, that of one band with both spins which would hold as many carriers as all their valleys do, is 9.28 mₑ. At the edge's own wavevector, the next band of its spin lies 0.07 eV higher. Among the states within 0.1 eV of the edge, that vertical distance falls to zero. The other spin's edge lies about 0.48 eV higher.", "The valence band comes within 0.02 eV of its top at the zone-boundary point k = (0.5, 0.5, −0.5) too.", "Holes, whose edge lies at the zone-boundary point k = (0, 0.5, 0.5): 7200 mₑ at 4° from [101], 9800 along b and 13000 at 7° from [10−1], with a harmonic mean of 9500. Their band comes within 0.02 eV of that edge at the zone-boundary point k = (0.5, 0.5, −0.5), where the gap counts as direct. Their density-of-states mass, that of one band with both spins which would hold as many carriers as all their valleys do, is 19.1 mₑ. At the edge's own wavevector, the next band of its spin lies 0.36 eV lower. Among the states within 0.1 eV of the edge, that vertical distance falls to about 0.14 eV. The other spin's edge lies about 0.14 eV lower.", "HSE06 puts the conduction bottom near k = (0.27, 0, 0.04), so the electrons' masses may differ from these.", "HSE06 puts the valence top at zone-boundary point k = (0, 0.5, 0), so the holes' masses may differ from these.", "The conduction band may be cerium's 4f, which r²SCAN misplaces.", "The remaining notes are on the crystal's structure and ground state.", "The magnetic order is undecided, since the lowest states are too close to rank with confidence."], "on_the_method": {"known_error": "We have no test on magnets or on bands as narrow as its electrons' and holes', whose masses depend strongly on the functional and the U, and whose real carriers often hop as small polarons."}}, "run_times": {"this_property": ["r²SCAN+U single point with band energies, 6 runs (12 atoms, 96 k-points, spin-polarised): from 58 s (bands at 40 k-points) to 2.7 min (bands at 320 k-points) on 16 vCPUs, summing to 8.9 min.", "BoltzTraP2, band interpolation and Boltzmann transport (12 atoms, 10 bands, 289 irreducible k-points): 4 s on 4 vCPUs (Intel Xeon).", "Together these used 2.4 vCPU-hours."]}}